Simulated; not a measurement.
{"formula": "CuSi2P3", "space_group": "Cc", "property": "lattice thermal conductivity", "of": {"temperature_K": 600}, "method": {"name": "the phonons' Boltzmann equation with three-phonon, four-phonon and isotope scattering, and wave-like tunnelling between branches, on forces from r²SCAN", "program": "The DFT code, phono3py 4.13 and FourPhonon 1.3, with our own scripts for the force constants", "known_error": "In our test of r²SCAN near 300 K on 44 crystals that are bonded in three dimensions, it lay typically 13% above single crystals' measured values and 50% above polycrystals', and one in ten was off by a factor of 2."}, "notes": ["The crystal is taken as perfectly ordered, and any mixing of its elements on one kind of site, as in a solid solution, would usually lower the conductivity, and greatly if their masses differ widely.", "The conductivity is a mean over directions, for the perfect lattice as it is at 0 K, whether or not that survives to this temperature.", "The force constants were fitted to the forces in 142 randomly displaced supercells, with Born charges found by perturbation theory with r²SCAN.", "The strongest bonds set the cubic forces' share, which says little of a loosely held atom.", "The carriers' medians are weighted by the heat that each mode carries, and that of the free path needn't be the product of the other two. These medians follow whichever modes still carry the heat, so more scattering can raise them.", "Branches are counted from the lowest at each wavevector.", "The phonons' mesh has 810 wavevectors, and a listed mode's share of the heat is that of all its equivalent wavevectors together. The modes nearest Γ also stand for the longer waves that the mesh misses, so their shares, and those of the lowest frequencies, depend on the mesh.", "Tunnelling between branches is in the conductivity, and is left out of the shares of the heat and of the medians. Tunnelling isn't calculated again for any figure in grains, with one isotope or without four-phonon scattering.", "The grains' walls are taken to scatter every phonon.", "This cell is nearly made up of copies of a smaller one, whose branches it folds together, so tunnelling's share isn't settled. In our test, on structures that a learned potential relaxed and with its forces, practically pure MgO, Si and AlN in cells of 16 to 64 atoms got 11 to 25% less conductivity than in their own cells, and up to 22% of it counted as tunnelling, against under 1%.", "Wavevectors q are in the reciprocal axes of the conventional cell."], "values": {"conductivity_W_per_m_K": 11, "conductivity_by_axis_W_per_m_K": {"a": 11, "b": 10, "c": 11}, "isotopically_pure_conductivity_W_per_m_K": 11, "conductivity_in_100_nm_grains_W_per_m_K": 4.4, "lattice_thermal_diffusivity_mm2_per_s": 4.9, "isochoric_heat_capacity_MJ_per_m3_K": 2.2, "heat_carriers": {"median_free_path_nm": 200, "median_speed_km_per_s": 4.1, "median_lifetime_ps": 42, "percent_of_heat_capacity_that_carries_half_the_heat": 0.25}, "frequency_below_which_heat_is_carried_cm-1": {"50%": 50, "90%": 131}, "percent_of_heat_by_frequency_cm-1": {"0 to 40": 33, "40 to 60": 27, "60 to 80": 17, "80 to 100": 9, "100 to 120": 3, "120 to 140": 1, "140 to 160": 2, "160 to 180": 2, "180 to 200": 2, "over 200": 4}, "percent_of_heat_by_branch": {"1": 41, "2": 30, "3": 16, "4": 2, "5": 1, "6": 0, "7 to 36": 10}, "modes_that_carry_the_most_heat": [{"branch": 1, "at": "q = (0, 1/5, 1/9)", "equivalent_wavevectors": 4, "frequency_cm-1": 35, "speed_km_per_s": 4.6, "lifetime_ps": 120, "percent_of_heat": 3.7}, {"branch": 2, "at": "q = (1/9, 0, 0)", "equivalent_wavevectors": 2, "frequency_cm-1": 26, "speed_km_per_s": 4.3, "lifetime_ps": 230, "percent_of_heat": 3.4}, {"branch": 1, "at": "q = (1/9, 1/5, 0)", "equivalent_wavevectors": 4, "frequency_cm-1": 35, "speed_km_per_s": 4.5, "lifetime_ps": 110, "percent_of_heat": 3.3}, {"branch": 1, "at": "q = (1/9, 0, 0)", "equivalent_wavevectors": 2, "frequency_cm-1": 25, "speed_km_per_s": 4.2, "lifetime_ps": 220, "percent_of_heat": 3.2}, {"branch": 1, "at": "q = (0, 1/5, 0)", "equivalent_wavevectors": 2, "frequency_cm-1": 22, "speed_km_per_s": 3.6, "lifetime_ps": 260, "percent_of_heat": 2.8}, {"branch": 1, "at": "q = (1/9, 1/5, −1/9)", "equivalent_wavevectors": 4, "frequency_cm-1": 37, "speed_km_per_s": 3.9, "lifetime_ps": 120, "percent_of_heat": 2.6}, {"branch": 2, "at": "q = (0, 1/5, 0)", "equivalent_wavevectors": 2, "frequency_cm-1": 30, "speed_km_per_s": 4.9, "lifetime_ps": 120, "percent_of_heat": 2.5}, {"branch": 3, "at": "q = (0, 0, 1/9)", "equivalent_wavevectors": 2, "frequency_cm-1": 49, "speed_km_per_s": 7.6, "lifetime_ps": 51, "percent_of_heat": 2.4}], "heat_capacity_weighted_anharmonic_linewidth_percent_of_frequency": 1.5, "cubic_forces_at_classical_thermal_displacements_percent_of_harmonic": 22, "four_phonon_percent_of_heat_carrying_phonons_scattering": 9, "tunnelling_percent_of_conductivity": null}, "structure": {"cell": {"a": 6.383, "b": 11.104, "c": 6.389, "beta": 109.06}, "sites": [["Cu", "4a", 0, 0.0859, 0], ["Si", "4a", 0.0054, 0.249, 0.4969], ["Si", "4a", 0.4834, 0.0824, 0.4958], ["P", "4a", 0.1176, 0.0832, 0.3728], ["P", "4a", 0.1245, 0.2527, 0.8769], ["P", "4a", 0.1267, 0.4183, 0.3739]], "relaxed_in": "r²SCAN", "starting_structure": "a calculated one from the Alexandria database"}, "ground_state": {"method": "r²SCAN", "program": "dft", "energy_above_hull_meV_per_atom": 0, "magnetic_order": "none"}, "notes_on_the_results": {"notes": ["The conductivity would be 10% higher without four-phonon scattering, and 1% lower in the relaxation-time approximation.", "Our own correction for the longest sound waves, which phono3py's mesh samples poorly, gives 19% of the conductivity.", "A separate calculation of its harmonic spectrum, by frozen waves, found no imaginary mode at its own wavevectors.", "The remaining notes are on the crystal's structure and ground state.", "At its size, the gap in r²SCAN is typically 20 to 40% too narrow, by our tests, and can be under half the real one."]}, "run_times": {"this_property": ["Drawing of randomly displaced supercells: 2 s on 4 vCPUs (Intel Xeon).", "r²SCAN single point, 112 runs: from 13 s (48 atoms, 2×2×2 k-mesh) to 66 s (60 atoms, 12 k-points) on 16 vCPUs, summing to 53 min.", "r²SCAN single point, 34 runs: from 38 s (36 atoms, 9 k-points) to 73 s (48 atoms, 6 k-points) on 4 vCPUs, summing to 31 min.", "r²SCAN DFPT permittivity and Born charges with their ground state (12 atoms, 192 k-points, 192-point k-mesh for the field's response in a reduced basis): 5.6 min on 16 vCPUs (AMD EPYC).", "phono3py and FourPhonon, phonon Boltzmann transport with three-phonon scattering and randomly sampled four-phonon processes, after a fit of force constants to given forces (12 atoms, 810 three-phonon q-points): 9.7 min on 16 vCPUs (AMD EPYC).", "Together these used 20 vCPU-hours."]}}